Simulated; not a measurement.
{"formula": "CaSnSiO5", "space_group": "C2/c", "property": "Seebeck coefficient against doping and temperature", "of": {"carriers": "holes"}, "method": {"name": "Boltzmann equation at a constant relaxation time, on HSE06's bands with spin–orbit coupling, as our own script fitted them to its levels and r²SCAN's", "program": "The DFT code and BoltzTraP2 26.3.1"}, "notes": ["BoltzTraP2 interpolated the bands from 264 k-points that symmetry leaves distinct, and misses further points near the edges by about 1 meV.", "Each mass is that of one parabolic band with as many holes and the same conductivity or Seebeck coefficient.", "While one sign of carrier conducts, the coefficient depends on how the relaxation time changes with energy, and not on its length. The second set of values has scattering in proportion to the density of states, which in doped crystals missed measurements by more, nearly always falling short, and sometimes had the wrong sign.", "The highest power factor is sought among the dopings of 10¹⁷ to 10²¹ per cm³ that give the coefficient the carriers' own sign, and leave the Fermi level within 0.5 eV of the gap.", "Doping only moves the Fermi level in the static crystal's bands, which is crude at 10²¹ per cm³. Phonon drag and polarons are left out, and whether the crystal can be so doped or so heated isn't calculated.", "The remaining notes are on the crystal's structure and ground state.", "The gap in r²SCAN is typically 20 to 30% too narrow, by our tests."], "caution": "Some of these results are doubtful; see the notes after them.", "structure": {"cell": {"a": 6.696, "b": 8.902, "c": 7.172, "beta": 113.5}, "sites": [["Ca", "4e", 0, 0.3369, 0.25], ["Sn", "4a", 0, 0, 0], ["Si", "4e", 0, 0.6813, 0.25], ["O", "4e", 0, 0.0876, 0.25], ["O", "8f", 0.1093, 0.2131, 0.628], ["O", "8f", 0.1752, 0.4334, 0.9123]], "relaxed_in": "r²SCAN", "starting_structure": "a measured one from the Crystallography Open Database"}, "values": {"net_doping_per_cm3": [1e+18, 1e+19, 1e+20, 1e+21], "seebeck_coefficient_microvolt_per_K": {"300 K": [695, 496, 299, 111], "600 K": [754, 556, 357, 160], "900 K": [783, 584, 386, 186]}, "seebeck_coefficient_with_scattering_by_density_of_states_microvolt_per_K": {"300 K": [667, 469, 272, 87], "600 K": [732, 534, 336, 142], "900 K": [765, 566, 368, 170]}, "seebeck_coefficient_by_axis_microvolt_per_K": {"best conducting": {"300 K": [693, 495, 297, 106], "600 K": [748, 550, 351, 152], "900 K": [774, 576, 377, 177]}, "second": {"300 K": [699, 501, 304, 120], "600 K": [765, 566, 368, 172], "900 K": [796, 598, 399, 201]}, "third": {"300 K": [700, 502, 309, 152], "600 K": [798, 599, 402, 208], "900 K": [827, 629, 430, 231]}}, "conductivity_over_relaxation_time_1e18_per_ohm_m_s": {"300 K": [0.011, 0.11, 1.1, 10], "600 K": [0.0094, 0.094, 0.93, 8.5], "900 K": [0.0076, 0.076, 0.75, 6.9]}, "conductivity_over_relaxation_time_by_axis_1e18_per_ohm_m_s": {"best conducting": {"300 K": [0.025, 0.25, 2.5, 22], "600 K": [0.02, 0.2, 2.0, 18], "900 K": [0.016, 0.16, 1.6, 14]}, "second": {"300 K": [0.0076, 0.075, 0.75, 6.9], "600 K": [0.0066, 0.066, 0.66, 6.2], "900 K": [0.0057, 0.056, 0.56, 5.3]}, "third": {"300 K": [0.0012, 0.012, 0.12, 1.2], "600 K": [0.0013, 0.013, 0.13, 1.3], "900 K": [0.0013, 0.013, 0.13, 1.3]}}, "fermi_level_below_the_valence_band_top_eV": {"300 K": [-0.15, -0.09, -0.03, 0.05], "600 K": [-0.35, -0.23, -0.11, 0.03], "900 K": [-0.57, -0.39, -0.21, -0.02]}, "conductivity_mass_in_electron_masses": {"300 K": [2.5, 2.5, 2.5, 2.8], "600 K": [3.0, 3.0, 3.0, 3.3], "900 K": [3.7, 3.7, 3.8, 4.1]}, "seebeck_mass_in_electron_masses": {"300 K": [4.8, 4.8, 4.7, 4.1], "600 K": [3.8, 3.8, 3.7, 3.4], "900 K": [3.1, 3.1, 3.1, 2.8]}, "highest_power_factor_over_relaxation_time_1e10_W_per_m_K2_s": {"300 K": 15, "600 K": 22, "900 K": 24}, "doping_at_that_power_factor_per_cm3": {"300 K": 5e+20, "600 K": 8e+20, "900 K": 9e+20}, "seebeck_coefficient_at_that_power_factor_microvolt_per_K": {"300 K": 170, "600 K": 183, "900 K": 193}, "gap_of_these_bands_eV": 5.33}, "ground_state": {"method": "r²SCAN", "program": "dft", "energy_above_hull_meV_per_atom": 0, "magnetic_order": "none"}, "notes_on_the_results": {"notes": ["The bands are r²SCAN's, corrected by a fit to HSE06's own levels at 40 k-points. Near the edges the fit misses a point that is left out of it by about 4 meV, on average.", "The bands have a gap of 5.33 eV, against a gap of 4.26 eV in r²SCAN with spin–orbit coupling.", "Within 0.3 eV of their top, the valence bands have maxima at the zone-boundary point k = (0.5, 0.5, 0) (one valley) and at a point near k = (0.53, 0, −0.55) (2 valleys, 0.29 eV lower). Here k is in the reciprocal axes of the conventional cell. Valleys with a barrier of under 15 meV between them count as one.", "The values without an axis are for grains of all orientations side by side. In so low a symmetry the axes are the conductivity's principal ones, which are found anew at each doping and temperature. It can conduct under 5% as well along the third as it does at best, so the coefficient there is of little use."], "on_the_method": {"known_error": "In our only tests with gaps over 1 eV in r²SCAN, on three oxides and TiCoSb, whose gaps reach 2.2 eV, it fell short of all 14 measured coefficients, typically by a third."}}, "run_times": {"this_property": ["r²SCAN+SOC single point with band energies, 6 runs (16 atoms, 48 k-points): from 9 s (bands at 6 k-points) to 35 s (bands at 93 k-points) on 16 vCPUs (AMD EPYC), summing to 2.3 min.", "Gaussian-process model of a hybrid's correction to the bands, 3 runs: 2 to 3 s each on 4 vCPUs (Intel Xeon), summing to 7 s.", "HSE06+SOC single point with band energies, 2 runs (16 atoms, 3×3×3 k-mesh, light settings): 1.7 min (bands at 12 k-points) and 2.0 min (bands at 18 k-points) on 16 vCPUs (AMD EPYC).", "BoltzTraP2, band interpolation and Boltzmann transport (16 atoms, 12 bands, 264 irreducible k-points): 6 s on 4 vCPUs (Intel Xeon).", "BoltzTraP2, band interpolation and search for valleys (16 atoms, 12 bands, 264 irreducible k-points): 3 s on 4 vCPUs (Intel Xeon).", "Together these used 99 vCPU-minutes."]}}